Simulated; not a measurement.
{"defect": "a vacancy of O", "passivant": "F", "place": "0.6 Å into the amorphous InGaZn₄O₇ from interface 1, amorphous InGaZn₄O₇ under amorphous HfO₂", "stack": "amorphous HfO₂ on amorphous InGaZn₄O₇", "series": ["the passivants of one O vacancy (at O142, a vacancy of O) in a stack of amorphous HfO₂ on amorphous InGaZn₄O₇, by the passivant", "F at the O vacancy of amorphous InGaZn₄O₇ in a stack of amorphous HfO₂ on amorphous InGaZn₄O₇, by its depth at interface 1, amorphous InGaZn₄O₇ under amorphous HfO₂"], "model": "The clean cell has 263 atoms and is 11.0 × 11.0 Å in the plane. It repeats 14 Å of amorphous InGaZn₄O₇ and 12 Å of amorphous HfO₂, with no vacuum. The periodic stack has 14 Å of amorphous InGaZn₄O₇ and 12 Å of amorphous HfO₂, with two abrupt interfaces and no hydrogen. Both glasses were melted and quenched together, with walls to keep their cations from mixing, on the learned potential NEP89, and then annealed on the learned potential PET-MAD, while a restraint kept the layers from polarising along the normal. This one was chosen from 10 that r²SCAN relaxed, by their energies, gaps, built-in fields and odd coordinations. r²SCAN aged it by keeping whichever of 560 local disturbances lowered it, and relaxed its atoms and its period at a fixed area. It is one model of many possible local structures.", "method": "Plane-wave PAW DFT in our DFT code, with waves that fade out about a cutoff of 510 eV and end at 561, the one k-point (¼, ¼, ¼) and 0.01 eV of Gaussian smearing. The meta-GGA r²SCAN and the screened hybrid HSE06 each relaxed all the atoms, at a fixed lattice. The learned potential PET-MAD, which knows no charge, relaxed 52 starts of the bare defect and 46 with the passivant, and proposed their forms. Rough neutral single points, and then the relaxed states' orbitals, suggested which charges could be stable with the Fermi level between about 0.0 and 4.1 eV on HSE06's scale below. No charge past ±4 was tried, nor past ±2 in a cell that differs from the clean one only by an O atom or an added H. r²SCAN relaxed the likeliest forms, and any that were built by rule, with the charge +2, +1 or 0 when bare and +1 or 0 with the passivant. In each charge that the bare defect or the passivated one held, it also relaxed any new form among the lowest two that another learned potential found from those forms and 32 or more distortions. For the bare and the passivated defect that search had two rounds, whose starts and forms are counted together, repeats included. The second had more and other distortions, and handed up to twice as many forms to r²SCAN. HSE06 relaxed the lowest of them, and further starts. Each charge's lowest state was then solved again with a free spin and a search for lower electronic states. A charge counts only if it stays at the defect, and its periodic images are removed by this study's own solution of Komsa and Pasquarello's model for layered dielectrics. The single points are only of the charges that HSE06 holds. So small a cell can't show a shallow level. A layer's band edges are calculated apart, in the same functional on a k-mesh, and lined up by the potential at its inner atoms. They are the bulk material's, and lack a thin layer's confinement, though a monolayer's are those of the lone sheet. A crystal's have r²SCAN's shift from spin–orbit coupling, which nothing else has, and a glass's lie in the tails of its bands. No energy has vibrations or temperature.", "known_errors": "Against 10 measured activation energies of H₂'s reaction with dangling bonds and of the H's loss, with zero-point terms, HSE06 was 0.35 eV off on average (16% of their size). That missed our marks, but beat predicting no change between like cases. The others' mean misses were: HISS 0.36 eV (17%), r²SCAN 0.39 eV (18%). At the Si and Ge of a channel, its barriers counted from H₂ in the gas were on average 0.33 eV too low (21%), and its energies to free an H atom 0.48 eV too high (18%). Some of the measured barriers count from H₂ dissolved in the oxide, which could move that first error by 0.1 eV (6%) either way. Those are all in Si, SiGe, SiC or SiO₂, and no other material's, passivant's or step's energy was checked. r²SCAN's anharmonic X–H stretches were on average 2.6% from 12 measured ones, some of them on free surfaces. That failed our check, as it did no better between like cases than predicting no change. Against 10 measured levels of dangling bonds at Si and SiC under SiO₂, HSE06 was 0.58 eV off on average (28% of the gap). That failed our check, as it did no better between like cases than predicting no change. On Si its +1/0 levels were on average 0.31 eV too low (28%), and its 0/−1 levels 0.13 eV too high (12%). On SiC those of a C adatom over a second-layer C, which may not be the measured centre, were 2.01 eV too high (62%). Against 46 measured levels of main-group defects in bulk crystals, placed in the middle of such stacks' channels, HSE06 gave a value for 43, and was 0.13 eV off on average (7% of the gap). That missed our marks, but beat predicting no change between like cases. Against 24 measured levels of transition metals placed likewise, HSE06 was 0.18 eV off on average (13% of the gap). That passed our check. Against 9 measured levels in insulators, which are less surely assigned, HSE06 gave a value for 7, and was 0.54 eV off on average (8% of the insulator's calculated gap), mostly too low. That missed our marks, but beat predicting no change between like cases. Against 36 measured valence offsets at insulators, HSE06 was 0.73 eV off on average (36% of their size), mostly too low. That missed our marks, but beat predicting no change between like cases. HSE06's isotropic hyperfine couplings were a median of 22% from 9 measured ones. That missed our marks, but beat predicting no change between like cases. A 4×4 k-mesh moved r²SCAN's formation energies of seven defects by up to 0.03 eV (about 1%) in a stack on Si that is 12 Å wide, and a Si vacancy's by 0.18 eV (about 5%) in one of 11 Å. The search for forms had one round unless the method says two, and it can miss a lower one, above all in a glass. After one round, a harder search put some charge over 0.1 eV lower in r²SCAN in 18 of 70 random defects, by 0.55 eV on average (19% of those formation energies) and up to 1.3. After two, a third round did so in 8 of 50 others, by 0.47 eV on average (23% of those formation energies) and up to 1.0. A state with fewer than two unpaired electrons had our DFT code's light search for lower electronic states, and its standard one lowered none of 180 such states. In 139 defects, VASP's r²SCAN levels on the same structures differed by 0.02 eV on average (0.8% of the first layer's HSE06 gap). In 73 cases drawn at random, a wider search from another seed found a passivated form over 0.1 eV lower in r²SCAN for 21, by up to 3.44 eV (74% of its binding energy). In 69 cases, VASP's r²SCAN binding energy on the same structures differed by 0.03 eV on average (0.5%).", "notes": ["The lone interstitial: In HSE06's charge −1 it brings the new bonds In16–F264 and Zn63–F264.", "In HSE06 the valence band of amorphous HfO₂ reaches into the gap of amorphous InGaZn₄O₇, to 0.30 eV, so a level or a Fermi level under that lies in that band.", "Bare: In r²SCAN charge +2 lies 1.83 eV lower, by its relaxation alone, once the defect has moved to a site nearby, which isn't counted here.", "Bare: In HSE06's charge +2 the stack has rebonded well beyond the defect, and an atom over 5 Å away has moved by over 1 Å. Its energy and levels include that rearrangement.", "Bare: No vacancy was annealed. An ionic glass can close up around an ionised one, so charge +2 may reach lower forms, which would raise its levels. In two bulk cells of amorphous IGZO, anneals gained 0.5 to 0.9 eV, though much of that may have been the glass's own ageing.", "Bare: A level within about 1 eV of an edge of amorphous InGaZn₄O₇ may be that of a carrier which the glass traps by itself, beside the defect.", "Bare: At a level outside the gap of amorphous InGaZn₄O₇, one of the two charges would in time give its carrier to those bands. It stays at the defect here, since this thin cell's gap is wider or its own atoms hold it.", "With the passivant: Other charges were tried only in r²SCAN, which gave none that HSE06 took up. This cell can't show a shallow level.", "Bare: In HSE06's charge +2 and +1 the atoms that have moved or rebonded reach nearly or right across the cell, so that form may need its own periodic images. "], "conventions": "Edges, levels and orbitals count from each functional's own valence edge of amorphous InGaZn₄O₇, where that layer comes nearest to the bare defect, though a lone interstitial inside that layer counts from the edge at its own place. A built-in field makes that edge vary with depth, which moves any energy that changes the charge. A binding energy is what it takes to remove the passivant, and a reaction energy is negative where passivation gives energy off. An energy at an edge or at mid-gap has the Fermi level there in amorphous InGaZn₄O₇, and each defect in its lowest held charge. Atoms keep their numbers in the clean stack, added ones follow those, and z runs across the layers. Each near atom is at its periodic image nearest the defect, so a bond may cross the cell's edge. An IAO charge is an atom's charge in our DFT code's intrinsic atomic orbitals.", "band_edges_eV": {"HSE06": {"amorphous InGaZn₄O₇": {"valence": 0.0, "conduction": 2.47}, "amorphous HfO₂": {"valence": 0.3, "conduction": 5.85}}, "HISS": {"amorphous InGaZn₄O₇": {"valence": 0.0, "conduction": 3.4}, "amorphous HfO₂": {"valence": 0.34, "conduction": 6.7}}, "TASK": {"amorphous InGaZn₄O₇": {"valence": 0.0, "conduction": 2.25}, "amorphous HfO₂": {"valence": 0.11, "conduction": 5.43}}, "r²SCAN": {"amorphous InGaZn₄O₇": {"valence": 0.0, "conduction": 1.32}, "amorphous HfO₂": {"valence": 0.15, "conduction": 4.6}}}, "binding_energy_eV": {"against a free F atom": {"with both in charge +1": {"HSE06": 6.1, "HISS": 6.35, "r²SCAN": 6.35}, "at the valence edge": {"HSE06": 2.66, "HISS": 2.18, "r²SCAN": 4.02}, "at mid-gap": {"HSE06": 3.9, "HISS": 3.88, "r²SCAN": 4.69}, "at the conduction edge": {"HSE06": 5.14, "HISS": 5.57, "r²SCAN": 5.35}}, "against interstitial F, as found at one place 6.1 Å into the amorphous InGaZn₄O₇": {"at the valence edge, where HSE06 gives that the charge −1": {"HSE06": 1.75, "r²SCAN": 1.84}, "at mid-gap, where HSE06 gives that the charge −1": {"HSE06": 1.75, "r²SCAN": 1.84}, "at the conduction edge, where HSE06 gives that the charge −1": {"HSE06": 1.75, "r²SCAN": 1.84}}}, "reaction_energy_at_mid-gap_eV": {"exchanging atoms with F₂ molecules": {"HSE06": -3.12, "HISS": -3.23, "r²SCAN": -3.83}, "from HF, giving off 1/2 H₂": {"HSE06": -0.22, "HISS": -0.19, "r²SCAN": -1.01}}, "effect on the gap of amorphous InGaZn₄O₇": {"bare, it has the charge +2 across the gap, as a fixed charge or an ionised donor; with the passivant, it has the charge +1 across the gap, as a fixed charge or an ionised donor": ["HSE06", "HISS", "r²SCAN"]}, "lowest_held_charges_as_the_Fermi_level_rises_through_that_gap": {"bare": {"HSE06": ["+2"], "HISS": ["+2"], "TASK": ["+2", "0"], "r²SCAN": ["+2"]}, "passivated": {"HSE06": ["+1"], "HISS": ["+1"], "r²SCAN": ["+1"]}}, "charge_transition_levels_eV": {"bare": {"+2/+1, which are never the lowest together in HSE06": {"HSE06": 3.43, "HISS": 4.17, "TASK": 2.42, "r²SCAN": 2.33}, "+2/0": {"HSE06": 2.98, "HISS": 3.66, "TASK": 2.0, "r²SCAN": 1.98}, "+1/0, which are never the lowest together in HSE06": {"HSE06": 2.52, "HISS": 3.15, "TASK": 1.59, "r²SCAN": 1.64}}, "passivated": "No deep level was found."}, "agreement_of_the_functionals": {"spread_of_the_binding_energy_at_mid-gap": "0.81 eV, or 21% of HSE06's binding energy", "all_give_the_reaction_with_the_elements_one_sign": true, "all_give_one_effect_on_the_gap": true}, "bare_at_mid-gap_in_HSE06": [{"charge": "+2", "net_spin_moment_mu_B": 0, "atoms": [{"atom": "Ga6", "bonds_angstrom": {"O104": 1.824, "O201": 1.863, "O131": 1.866, "O220": 1.933}, "bond_angles_degrees": [90.4, 104.2, 113.2, 113.5, 114.5, 118.1], "iao_charge": 0.98, "iao_charge_in_the_clean_stack": 0.95}, {"atom": "Zn53", "bonds_angstrom": {"O111": 1.947, "O217": 1.97, "O92": 2.004, "O240": 2.056}, "bond_angles_degrees": [89.3, 94.1, 94.5, 101.0, 118.5, 161.4], "iao_charge": 1.49, "iao_charge_in_the_clean_stack": 1.49}, {"atom": "Hf174", "bonds_angstrom": {"O245": 1.986, "O116": 2.019, "O81": 2.04, "O243": 2.059, "O190": 2.16}, "iao_charge": 1.51, "iao_charge_in_the_clean_stack": 1.5}, {"atom": "In15", "bonds_angstrom": {"O123": 2.053, "O240": 2.07, "O109": 2.092, "O140": 2.125}, "bond_angles_degrees": [98.9, 100.6, 106.0, 107.1, 116.6, 128.3], "iao_charge": 1.11, "iao_charge_in_the_clean_stack": 1.08}, {"atom": "O83", "bonds_angstrom": {"Ga9": 1.891, "Zn59": 1.938, "In22": 2.066}, "bond_angles_degrees": [91.5, 120.5, 137.4], "iao_charge": -0.98, "iao_charge_in_the_clean_stack": -0.93}, {"atom": "O111", "bonds_angstrom": {"Zn64": 1.941, "Zn53": 1.947, "Zn62": 2.034, "Zn33": 2.063}, "bond_angles_degrees": [87.2, 91.6, 98.0, 100.5, 127.6, 133.0], "iao_charge": -1.36, "iao_charge_in_the_clean_stack": -1.26}, {"atom": "In21", "bonds_angstrom": {"O230": 2.022, "O100": 2.081, "O98": 2.136, "O137": 2.157, "O143": 2.202}, "iao_charge": 1.11, "iao_charge_in_the_clean_stack": 1.1}, {"atom": "O123", "bonds_angstrom": {"In15": 2.053, "Zn49": 2.103, "Ga7": 2.2, "In19": 2.345}, "bond_angles_degrees": [85.5, 90.8, 104.6, 113.2, 122.4, 137.2], "iao_charge": -0.93, "iao_charge_in_the_clean_stack": -0.96}], "distances_across_the_defect_angstrom": {"Ga6–Zn53": 4.23, "Zn53–Hf174": 4.33, "Ga6–Hf174": 4.95}, "new_bonds_angstrom": {"Ga6–O220": 1.93, "Ga7–O123": 2.2, "In21–O137": 2.16, "In21–O143": 2.2, "Zn24–O78": 1.99, "Zn29–O129": 2.17, "Zn33–O111": 2.06, "Zn35–O68": 1.99, "Zn47–O118": 2.23, "Zn53–O240": 2.06, "O131–Hf175": 2.19}, "broken_bonds_angstrom": {"In15–O83": 2.97, "In15–O111": 3.47, "In21–O123": 2.9, "In21–O240": 3.83, "Zn24–O68": 3.05, "Zn25–O87": 2.83, "Zn29–O116": 3.49, "Zn33–O261": 2.46, "Zn35–O104": 4.07, "Zn36–O220": 2.95, "Zn37–O220": 2.97, "Zn48–O143": 2.93, "O131–Hf162": 3.06}, "largest_move_of_a_host_atom_angstrom": {"within 5 Å": 1.05, "beyond": 1.16}, "included_correction_for_periodic_images_eV": 0.14}], "passivated_in_HSE06": [{"charge": "+1", "net_spin_moment_mu_B": 0, "atoms": [{"atom": "F264", "bonds_angstrom": {"Ga6": 1.912, "Hf174": 2.125}, "bond_angles_degrees": [144.6], "iao_charge": -0.51}, {"atom": "Zn32", "bonds_angstrom": {"O117": 1.973, "O190": 2.018, "O241": 2.046, "O81": 2.149}, "bond_angles_degrees": [81.5, 85.7, 111.7, 116.9, 129.0, 134.6], "iao_charge": 1.51, "iao_charge_in_the_clean_stack": 1.52}, {"atom": "O92", "bonds_angstrom": {"Ga9": 1.8, "Zn53": 2.008, "In14": 2.084}, "bond_angles_degrees": [98.9, 103.1, 152.6], "iao_charge": -1.01, "iao_charge_in_the_clean_stack": -1.02}, {"atom": "Zn36", "bonds_angstrom": {"O97": 1.934, "O68": 1.949, "O220": 1.981, "O243": 2.049}, "bond_angles_degrees": [82.8, 90.8, 107.5, 113.5, 125.9, 127.9], "iao_charge": 1.48, "iao_charge_in_the_clean_stack": 1.49}, {"atom": "O190", "bonds_angstrom": {"Zn32": 2.018, "Hf174": 2.102, "Zn53": 2.115, "In14": 2.338}, "bond_angles_degrees": [83.7, 88.5, 98.8, 103.6, 112.7, 150.8], "iao_charge": -1.07, "iao_charge_in_the_clean_stack": -1.03}], "new_bonds_angstrom": {"Ga6–F264": 1.91, "Zn53–O190": 2.12, "Hf174–F264": 2.13}, "broken_bonds_angstrom": {"Zn32–O92": 2.56, "Zn36–O190": 2.8}, "largest_move_of_a_host_atom_angstrom": {"within 5 Å": 0.68, "beyond": 0.23}, "included_correction_for_periodic_images_eV": 0.04, "near_atoms_angstrom": {"F264": [0.0, 0.0, 0.0], "Ga6": [1.81, 0.61, -0.1], "Hf174": [-1.95, 0.48, 0.69], "Zn53": [-0.69, -2.21, -1.18], "O190": [-2.4, -1.09, -0.64], "O116": [-1.6, 2.12, -0.87], "O201": [1.43, 2.34, -0.53], "O254": [0.77, -1.26, 2.41], "O104": [2.31, -0.21, -1.7], "O131": [2.72, -0.23, 1.21], "O81": [-2.01, -1.03, 2.05], "O217": [0.33, -3.14, 0.21], "O238": [1.44, 1.94, 2.15], "Zn46": [-0.28, 3.25, -0.05], "O245": [-1.65, 2.02, 1.98], "Zn33": [-1.23, 1.49, -2.72], "Hf162": [1.96, -2.49, 1.32], "Zn32": [-2.67, -2.57, 0.7], "O243": [-3.8, 1.15, 0.27], "O97": [-2.75, 0.23, -2.99], "O92": [-2.25, -3.36, -1.7], "Zn36": [-4.08, 0.87, -1.74], "In14": [-3.45, -1.9, -2.57], "O241": [-2.26, -4.57, 0.74], "O220": [5.28, -0.06, -1.12], "Ga9": [-1.59, -5.03, -1.59], "O117": [-4.56, -3.11, 0.82], "O68": [-4.52, 2.75, -1.96]}}], "higher_forms_with_the_passivant": {"charge +1": {"HSE06": [{"eV_higher": 0.06, "net_spin_moment_mu_B": 0, "new_bonds_angstrom": {"Ga6–F264": 1.95, "Hf174–F264": 2.16}}], "r²SCAN": [{"eV_higher": 0.04, "net_spin_moment_mu_B": 0, "new_bonds_angstrom": {"Ga6–F264": 1.95, "Hf174–F264": 2.16}}, {"eV_higher": 0.13, "net_spin_moment_mu_B": 0, "new_bonds_angstrom": {"Ga6–O254": 1.91, "Ga6–F264": 2.14, "Zn59–O122": 2.24, "O131–Hf145": 2.28, "O131–Hf175": 2.09, "O136–Hf164": 2.8, "Hf174–F264": 2.14}, "broken_bonds_angstrom": {"O131–Hf162": 3.92, "Hf154–O254": 3.31}}, {"eV_higher": 0.36, "net_spin_moment_mu_B": 0, "new_bonds_angstrom": {"Ga6–O238": 2.14, "Ga6–F264": 1.97, "Zn24–O78": 2.11, "Zn35–O68": 2.13, "Zn53–O104": 2.2, "O104–Hf162": 2.27, "O131–Hf175": 2.23, "Hf174–F264": 2.02}, "broken_bonds_angstrom": {"Zn24–O68": 2.83, "Zn35–O104": 4.44, "Zn62–O104": 3.3}}, {"eV_higher": 1.03, "net_spin_moment_mu_B": 0, "new_bonds_angstrom": {"Ga6–F264": 1.84, "Zn53–F264": 2.09, "O94–Hf153": 2.5, "O131–Hf175": 2.19, "O133–Hf144": 2.36, "Hf174–O195": 2.33, "Hf174–O210": 2.24, "Hf179–O198": 2.69}, "broken_bonds_angstrom": {"O70–Hf153": 2.96, "O116–Hf174": 4.01, "O119–Hf171": 3.07, "Hf144–O200": 3.15, "Hf170–O245": 2.96}}]}}, "charges_tried_and_not_held_with_the_passivant": {"r²SCAN": {"0": "an electron lay in the stack's own empty states, wholly or in part"}}, "run_times": ["r²SCAN relaxation in our DFT code, 42 runs (262 to 264 atoms): 108 to 1,723 s each on 16 vCPUs (AMD EPYC, Intel Xeon).", "search of the defect's forms with the learned potential PET-MAD, 6 runs (262 to 264 atoms): 176 to 756 s each on 16 vCPUs (AMD EPYC, Intel Xeon).", "r²SCAN single point with a search for lower states in our DFT code, 7 runs (262 to 264 atoms): 173 to 546 s each on 32 vCPUs (AMD EPYC, Intel Xeon).", "r²SCAN rough single points on the proposed forms in our DFT code, 17 runs (262 to 264 atoms): 45 to 532 s each on 16 vCPUs (AMD EPYC, Intel Xeon).", "relaxations with a learned potential, and not DFT, 10 runs (262 to 264 atoms): 8 to 19 s each on one shared H100.", "HSE06 relaxation in our DFT code, 2 runs (262 to 263 atoms): 42 to 56 s each on one H200.", "HSE06 single point with a search for lower states in our DFT code (263 atoms): 1,211 s on 32 vCPUs (AMD EPYC).", "HSE06 relaxation in our DFT code (262 atoms): 36 s on one H100.", "HSE06 relaxation in our DFT code, 7 runs (262 to 264 atoms): 390 to 1,179 s each on 32 vCPUs (AMD EPYC).", "HSE06 single point with a search for lower states in our DFT code, 4 runs (262 to 264 atoms): 63 to 109 s each on one H200.", "HISS single point with a search for lower states in our DFT code (262 atoms): 82 s on one H200.", "HISS single point with a search for lower states in our DFT code (263 atoms): 1,617 s on 32 vCPUs (AMD EPYC).", "HISS single point with a search for lower states in our DFT code, 3 runs (262 to 263 atoms): 97 to 157 s each on one H100.", "TASK single point with a search for lower states in our DFT code, 4 runs (262 to 263 atoms): 174 to 686 s each on 32 vCPUs (AMD EPYC, Intel Xeon).", "HSE06 single point with a search for lower states in our DFT code (263 atoms): 68 s on one H100."]}